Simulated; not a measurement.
{"formula": "Sr3Ag2I8", "space_group": "C2/m", "property": "Bader charges", "method": {"name": "r²SCAN+rVV10, with Bader's analysis of the density", "program": "our DFT code", "known_error": "In our tests on over 100 crystals, our DFT code's and VASP's mean charges of an element differed by 0.01 e in the median, and by about 0.3 e at most, in perchlorates, where our DFT code's match a calculation with all the electrons."}, "notes": ["Sites are numbered by element in the order of the structure's list, and are given only where an element's atoms differ by 0.05 e or more.", "A Bader charge is not an oxidation state: in a salt it's usually smaller, and in an alloy it also counts how the atoms share the space.", "Our own script averages the atoms' charges, and gives any maximum of the density on a bond between two like atoms of a non-metal or metalloid to those atoms.", "The values leave out spin–orbit coupling.", "The remaining notes are on the crystal's structure and ground state.", "r²SCAN+rVV10 puts Cu's and Ag's filled d levels too high, so such a compound's gap is typically 1 to 2 eV too narrow, and can close.", "With spin–orbit coupling a gap in r²SCAN+rVV10 is usually too narrow, so it needn't be nearer the real one than the gap without."], "caution": "The crystal's structure or ground state is in some doubt; see the notes after the results.", "structure": {"cell": {"a": 15.023, "b": 9.441, "c": 8.158, "beta": 111.17}, "sites": [["Ag", "4i", 0.3943, 0, 0.9271], ["Sr", "2a", 0, 0, 0], ["Sr", "4h", 0, 0.2534, 0.5], ["I", "4i", 0.1301, 0, 0.7511], ["I", "4i", 0.3681, 0, 0.2479], ["I", "8j", 0.1313, 0.246, 0.2566]], "relaxed_in": "r²SCAN+rVV10", "starting_structure": "a calculated one from the Alexandria database"}, "values": {"mean_charges_e": {"Ag": 0.34, "Sr": 1.54, "I": -0.66}, "charges_of_unlike_sites_e": {"I1": -0.76, "I2": -0.63, "I3": -0.63}, "mean_basin_volumes_Å3": {"Ag": 24.0, "Sr": 20.4, "I": 52.7}}, "ground_state": {"method": "r²SCAN+rVV10", "program": "our DFT code", "energy_above_hull_meV_per_atom": 32, "magnetic_order": "none"}, "notes_on_the_results": {"notes": ["The remaining notes are on the crystal's structure and ground state.", "The crystal's strongest bonds, judged by their lengths, formed layers before its relaxation, and now form a three-dimensional network."]}, "run_times": {"this_property": ["Our DFT code, r²SCAN+rVV10 single point with Bader charges (13 atoms, 80 k-points): 23 s on 16 vCPUs (Intel Xeon)."]}}